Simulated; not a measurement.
{"formula": "Nd10S19", "space_group": "P4_2/n", "property": "band gap under pressure", "method": {"name": "r²SCAN, from cells of slightly less and more volume with the shape and atoms relaxed, at 0 K", "program": "our DFT code", "known_error": "In our tests of r²SCAN on nine mostly stiff crystals without moments, the gap's dE/d ln V was on average 1.0 eV from the measured one and its dE/dP 7 meV per GPa, though a soft crystal's error per GPa can be many times that; none of those tests used our PAW files with 4f in the core."}, "notes": ["With 4f held in the core, the band edges are those of the other electrons, and the real crystal may have a 4f level between them.", "The remaining notes are on the crystal's structure and ground state.", "Nd is calculated as trivalent, with its 4f electrons held in the core, so their moment and levels are left out. Its PAW file is pslibrary's, regenerated with an added f projector that was set by agreement with VASP."], "values": {"gap_slope_with_pressure_meV_per_GPa": -22.7, "gap_slope_with_log_volume_eV": 1.87, "least_direct_gap_slope_with_log_volume_eV": 1.87, "hydrostatic_bulk_modulus_GPa": 82.2}, "structure": {"origin_choice": 2, "cell": {"a": 8.967, "c": 16.221}, "sites": [["Nd", "4e", 0.75, 0.25, 0.1142], ["Nd", "8g", 0.0408, 0.1517, 0.3774], ["Nd", "8g", 0.0557, 0.1455, 0.8973], ["S", "2a", 0.25, 0.25, 0.25], ["S", "4e", 0.75, 0.25, 0.4342], ["S", "8g", 0.0298, 0.6978, 0.2509], ["S", "8g", 0.049, 0.1517, 0.0737], ["S", "8g", 0.0532, 0.1482, 0.5619], ["S", "8g", 0.0779, 0.612, 0.7501]], "relaxed_in": "r²SCAN", "starting_structure": "a calculated one from the Materials Project"}, "ground_state": {"method": "r²SCAN", "program": "our DFT code", "energy_above_hull_meV_per_atom": 0, "band_gap_eV": 0.74, "magnetic_order_without_4f_moments": "none"}, "notes_on_the_results": {"notes": ["With 2% less and more volume (steps of 0.02 in ln V), and the shape and atoms relaxed, the pressure changes by +1.72 and −1.57 GPa, which is a bulk modulus of 82.2 GPa. Each 1% of volume changes a by 0.35% and c by 0.31%.", "The r²SCAN gap changes by −39 meV when squeezed and by +36 meV when stretched, so dE/d ln V is 1.87 eV and dE/dP is −22.7 meV per GPa.", "The gap stays direct, so the least direct gap has nearly the same slope.", "The remaining notes are on the crystal's structure and ground state.", "At its size, the gap in r²SCAN is typically 20 to 40% too narrow, by our tests, and can be under half the real one."]}, "run_times": {"this_property": ["Our DFT code, r²SCAN relaxation in a fixed cell, 5 runs (58 atoms, 36 k-points): from 36 s to 67 s (both of those: 3 steps) on 16 vCPUs, summing to 3.8 min.", "Our DFT code, r²SCAN single point with band energies, 3 runs (58 atoms, 18 k-points, bands at 22 k-points): 19 to 26 s each on 16 vCPUs (AMD EPYC), summing to 65 s.", "Together these used 78 vCPU-minutes."]}}